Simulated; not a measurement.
{"formula": "Rb2AuCdO", "space_group": "P2_1/m", "property": "Mössbauer parameters", "of": {"nucleus": "197Au"}, "method": {"name": "r²SCAN+rVV10", "program": "dft", "known_error": "Those of linear gold(I) were 11 to 38% too small, and those of square-planar gold(III) up to 1.9 mm/s off, most of all where the measured one is near zero."}, "notes": ["Spin–orbit coupling is left out, which can move the gradients at and beside Au. In our tests it moved some heavy elements' by next to nothing, and Bi's in Bi₂Se₃ by over half.", "The line was fitted to shifts from −1.47 to +2.45 mm/s, so one outside that range may be further off."], "structure": {"cell": {"a": 7.224, "b": 4.807, "c": 7.997, "beta": 102.47}, "sites": [["Rb", "2e", 0.0917, 0.25, 0.3648], ["Rb", "2e", 0.2129, 0.25, 0.9729], ["Au", "2e", 0.6085, 0.25, 0.3362], ["Cd", "2e", 0.5622, 0.25, 0.6863], ["O", "2e", 0.8496, 0.25, 0.8043]], "relaxed_in": "r²SCAN+rVV10", "starting_structure": "a calculated one from the Alexandria database"}, "values": {"sites": {"Au": {"isomer_shift_mm_per_s": null, "quadrupole_splitting_mm_per_s": -3.59, "Vzz_1e21_V_per_m2": -33.1, "asymmetry": 0.36, "Vzz_axis": "along b"}}}, "ground_state": {"method": "r²SCAN+rVV10", "program": "dft", "energy_above_hull_meV_per_atom": 78, "magnetic_order": "none"}, "notes_on_the_results": {"notes": ["The parameters are for atoms at rest. Velocities are for the γ ray of 77.3 keV. The splitting has the sign of eQVzz, for the ground level's tabulated quadrupole moment Q of +547 mb (Stone, IAEA, INDC(NDS)-0833, 2021).", "At Au the isomer shift comes out as +6.13 mm/s.", "By Löwdin's projections in the DFT code, Au's d orbitals hold 9.90 electrons, and dxy + dx²−y² − (dxz + dyz)/2 − dz² is +0.03, with z along the axis of Vzz. These counts move charge from anions to cations, so they compare only between sites with like neighbours, and to about 0.03 electron. A positive imbalance makes Vzz more positive, but uneven p orbitals, which aren't counted, often outweigh it.", "The isomer shift is against a source in Pt, from the density at the nucleus by a straight line that is fitted to the measured shifts of 12 sites. It misses those by nearly a fifth of their range, so the shift isn't given as a value."]}, "run_times": {"this_property": ["r²SCAN+rVV10 single point with electric field gradients (10 atoms, 1,440 k-points): 2.6 min on 16 vCPUs (Intel Xeon).", "r²SCAN+rVV10 single point with electric field gradients on a coarser k-mesh as a check (10 atoms, 720 k-points): 76 s on 4 vCPUs (Intel Xeon).", "r²SCAN+rVV10 single point (10 atoms, 336 k-points): 31 s on 16 vCPUs (Intel Xeon).", "Together these used 55 vCPU-minutes."]}}